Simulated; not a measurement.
{"formula": "TaSe2", "space_group": "P6_3/mmc", "property": "band gap and magnetic moments under pressure", "method": {"name": "r²SCAN+rVV10, from cells of slightly less and more volume with the shape and atoms relaxed, at 0 K", "program": "dft", "known_error": "In our tests of r²SCAN on nine mostly stiff crystals without moments, the gap's dE/d ln V was on average 1.0 eV from the measured one and its dE/dP 7 meV per GPa, though a soft crystal's error per GPa can be many times that, and those tests say nothing of a magnet's slopes."}, "notes": ["Its molecules, chains or layers are only weakly bound to one another, so the modulus, and any slope per GPa, is rough.", "The remaining notes are on the crystal's structure and ground state.", "The ground state's band edges weren't searched for again with spin–orbit coupling, so its gap with that may be too wide. The ground state's two gaps alone don't show whether spin–orbit coupling has inverted the bands.", "The magnetic orders were compared without spin–orbit coupling, which is strong on Ta, and can change which is lowest.", "r²SCAN+rVV10 can choose the wrong magnetic order, or give one to a crystal that really has none."], "caution": "Some of these results are doubtful; see the notes after them.", "structure": {"cell": {"a": 3.453, "c": 12.928}, "sites": [["Ta", "2b", 0, 0, 0.25], ["Se", "4f", "1/3", "2/3", 0.1211]], "relaxed_in": "r²SCAN+rVV10", "starting_structure": "a measured one from the Crystallography Open Database"}, "values": {"gap_slope_with_pressure_meV_per_GPa": -31.0, "gap_slope_with_log_volume_eV": 1.06, "least_direct_gap_slope_with_log_volume_eV": 0.46, "log_moment_slope_with_log_volume": 0.89, "hydrostatic_bulk_modulus_GPa": 34.2}, "measured": ["Measured on TaSe2 (phase not stated): bulk modulus 44 GPa."], "ground_state": {"method": "r²SCAN+rVV10", "program": "dft", "energy_above_hull_meV_per_atom": 0, "band_gap_eV": 0.18, "band_gap_with_spin_orbit_eV": 0.06, "magnetic_order": "antiferromagnetic"}, "notes_on_the_results": {"notes": ["With 1% less and more volume (steps of 0.01 in ln V), and the shape and atoms relaxed, in the same magnetic order, the pressure changes by +0.36 and −0.32 GPa, which is a bulk modulus of 34.2 GPa. Each 1% of volume changes a by 0.12% and c by 0.76%.", "The r²SCAN+rVV10 gap changes by −11 meV when squeezed and by +10 meV when stretched, so dE/d ln V is 1.06 eV and dE/dP is −31.0 meV per GPa.", "The least direct gap changes by −5 meV when squeezed and by +5 meV when stretched, so its dE/d ln V is 0.46 eV and its dE/dP is −13.3 meV per GPa.", "The integral of the spin density's size, which is 0.22 μB per atom, changes by −0.92% when squeezed and by +0.86% when stretched, so d ln m/d ln V is 0.89.", "A slope of under 1 eV in the volume is within the method's error, so even its sign is unsure.", "Spin–orbit coupling more than halves the gap in r²SCAN+rVV10, so these values, which leave it out, may be far off.", "The remaining notes are on the crystal's structure and ground state.", "Calculated moments can open a gap as narrow as this crystal's in one that is really a metal, as r²SCAN's do in TaSe₂, though a real gap may also be wider."]}, "run_times": {"this_property": ["r²SCAN+rVV10 relaxation in a fixed cell, 6 runs (24 atoms, 108 k-points, spin-polarised): from 89 s (1 step) to 4.5 min (3 steps) on 16 vCPUs, summing to 15 min.", "r²SCAN+rVV10 single point with band energies, 3 runs (24 atoms, 108 k-points, bands at 83 k-points, spin-polarised): 72 s to 2.3 min each on 16 vCPUs (AMD EPYC), summing to 5.7 min.", "Together these used 5.5 vCPU-hours."]}}